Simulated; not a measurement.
{"material": "amorphous SiO₂/largely crystalline HfO₂ with an oxide layer of 50% Dy and 50% Sm", "family": "dipole layers between amorphous silica and largely crystalline hafnia", "design": {"dopant": "Dy", "codopant": "Sm", "share": 50}, "added_cations_1e14_per_cm2": {"Dy": 3.63, "Sm": 3.63}, "method": "Learned potentials made this structure. NEP89 quenched the two films, and PET-MAD relaxed them, and then, with every mass set to 25 u, melted the middle of the stack at 5000 K, held it at 3200 K for 4.5 ps, cooled it to 1400 K in 9 ps and then to 100 K, and relaxed it. r²SCAN in our DFT code at 500 eV (PAW, Γ point, dipole correction) then relaxed it for up to 12 steps, towards 0.12 eV/Å. Atoms tagged 0 stayed where the potentials put them, and those tagged 2 moved as one body. The undoped stacks' and crystalline oxides' values were calculated beforehand in our DFT code, with the same PAW files. A threshold shift is the vacuum step of a blank, which is the same stack with a layer of HfO₂, less this stack's. The learned potential is poor for open 4f shells, so it melted Y in place of Dy, and only the DFT relaxation tells the two apart. There Dy is trivalent, with its 4f electrons held in the core, so their levels are left out of the gap. The learned potential is poor for open 4f shells, so it melted Y in place of Sm, and only the DFT relaxation tells the two apart. There Sm is trivalent, with its 4f electrons held in the core, so their levels are left out of the gap.", "check_against_measurements": "This method missed its check: for six elements, differences between mean shifts were 0.32 V off, where 0.25 was allowed and predicting no change gives 0.44. That supports a large change's direction, and not its size. The other quantities are unchecked. Measured with Dy alone, in other stacks: about −0.25 V from a 1 nm cap, of which an unknown share reached the interface (Van Elshocht et al., Journal of Vacuum Science and Technology B 27, 209, 2009). No measured shift was compared for Sm.", "limits": "There is no silicon channel, gate metal or fixed charge, and the layer was put at the interface by hand. The potentials have no explicit long-range electrostatics. PET-MAD's energies favour large dipoles more than r²SCAN's do, so it probably exaggerates differences between layers. The slab's free faces can set its gap. The melt's height is fixed by an assumed volume for each oxide, which the added thickness mostly repeats.", "note": "This is one small glass. Its step scatters from glass to glass by 0.6 to 1.2 V, depending on the layer, so only the mean of many is a prediction. A state's shares are as our DFT code divides it among the atoms, and another division would give other shares.", "caution": "Some of these results are doubtful; see the notes after them.", "zero_of_the_shifts": "The blank only adds HfO₂ to HfO₂, which should shift nothing, yet its vacuum step lies 0.26 ± 0.05 V from that of the stack with no layer, for an unknown cause. So the zero of these shifts is unsure by about that much, and those from the blank were mostly more negative than the measured ones.", "threshold_shift_of_all_cells_V": {"mean": -0.524, "standard_error": 0.077, "cells": 128, "mean_from_the_stack_with_no_layer": -0.259}, "r2SCAN": {"vacuum_step_hafnia_less_silica_eV": -0.268, "slab_gap_eV": 3.69, "highest_filled_state_shares": {"O": 0.96, "Si": 0.0, "Hf": 0.04, "Dy": 0.0, "Sm": 0.0}, "lowest_empty_state_shares": {"O": 0.52, "Si": 0.03, "Hf": 0.24, "Dy": 0.12, "Sm": 0.1}, "threshold_shift_V": -1.008, "largest_force_left_eV_per_angstrom": 0.096, "dopants": {"Dy": {"effective_coordination_number": 5.58, "oxygen_bond_angstrom": 2.278, "share_of_its_oxygens_on_Si": 0.53, "share_of_its_oxygens_on_Hf": 0.47}, "Sm": {"effective_coordination_number": 5.7, "oxygen_bond_angstrom": 2.328, "share_of_its_oxygens_on_Si": 0.58, "share_of_its_oxygens_on_Hf": 0.42}}, "Si_O_Si_bridges": 41, "oxygens_on_one_Si": 14, "O_O_bonds": 0}, "structure_from_the_learned_potentials": {"cell_angstrom": [10.5, 10.5, 29.0], "elements": "O O O O O O Si O Si Si Si O O O O O Si Si Si O O O O O O Si Si Si O O O Si O O O O Si O O O O Si O O O O Si Si O O Si Si O O Si O O O O O Si Si Si Si O O O Si O O O Si O O Hf O O Hf Hf Hf O O O Hf O O O O Hf O O O Hf O O Hf O O O O Hf O Hf O O Hf O O O O O O Hf Hf Hf O Hf Hf O O O Hf Hf O Hf O O O Hf O Hf O O O O O O O O Hf Hf O O Hf Dy Sm O Dy O O O O O Dy Dy O O O Sm O Sm Sm O O", "tags": "01000110010010111010110110011101111010000110111101110000110000011010101022221112112112212212212122211122122221112211111112221112121121212122221111111111111111111111", "positions_angstrom": [[2.609, 7.785, 8.114], [8.132, 1.726, 19.121], [5.663, 5.964, 8.33], [4.306, 8.141, 6.165], [8.296, 1.01, 6.002], [8.14, 9.022, 11.542], [0.452, 0.642, 12.255], [8.242, 5.737, 7.325], [5.286, 4.387, 8.264], [8.97, 2.606, 11.424], [10.488, 8.053, 6.279], [6.395, 3.799, 7.255], [4.81, 2.457, 12.172], [2.153, 3.563, 5.545], [5.505, 3.754, 9.751], [1.51, 9.891, 8.818], [2.145, 4.438, 11.321], [8.825, 5.439, 5.839], [1.296, 8.295, 8.86], [3.838, 4.085, 7.602], [4.45, 1.377, 9.706], [2.756, 5.996, 11.45], [0.274, 1.742, 5.835], [5.896, 7.667, 11.014], [0.722, 6.817, 12.932], [6.728, 1.001, 6.332], [0.624, 3.317, 6.079], [1.209, 7.665, 16.441], [7.943, 7.121, 9.454], [0.028, 0.171, 10.732], [6.477, 1.127, 7.96], [5.522, 0.387, 9.032], [10.219, 2.115, 12.358], [7.954, 1.346, 11.467], [3.135, 3.5, 10.521], [6.797, 8.0, 7.349], [0.4, 3.358, 9.22], [1.538, 8.068, 5.761], [9.853, 0.628, 8.03], [2.889, 5.972, 6.09], [6.051, 10.086, 5.908], [1.758, 7.305, 11.791], [1.241, 1.974, 9.334], [4.785, 4.361, 5.185], [6.389, 10.251, 10.226], [0.89, 4.516, 10.28], [4.549, 2.726, 10.62], [0.486, 0.554, 9.217], [9.567, 6.902, 5.541], [9.424, 2.985, 9.888], [7.193, 10.439, 11.588], [7.464, 7.637, 10.879], [9.976, 4.324, 5.51], [4.895, 9.647, 8.23], [7.15, 6.618, 8.142], [6.222, 2.207, 5.348], [8.191, 6.562, 11.893], [1.098, 7.777, 10.393], [7.487, 4.775, 5.076], [0.604, 3.731, 7.634], [3.409, 4.463, 6.068], [5.507, 8.925, 6.911], [6.265, 3.812, 5.634], [7.715, 5.236, 12.792], [8.825, 9.276, 18.165], [0.049, 7.833, 7.931], [10.468, 9.918, 13.239], [2.859, 7.511, 6.53], [5.417, 7.708, 14.399], [9.984, 9.557, 5.93], [6.326, 10.33, 12.936], [9.77, 0.587, 6.423], [8.822, 3.675, 21.91], [1.829, 8.926, 21.917], [7.072, 10.34, 22.395], [3.572, 1.28, 23.924], [0.119, 4.792, 20.218], [3.461, 6.458, 18.712], [1.912, 9.44, 19.57], [5.324, 2.427, 23.498], [0.539, 9.021, 15.809], [6.98, 0.437, 16.075], [3.578, 8.971, 23.875], [6.091, 9.627, 14.755], [2.005, 3.994, 12.875], [1.825, 6.204, 22.107], [7.075, 6.53, 23.919], [0.155, 10.21, 20.266], [7.074, 5.09, 22.394], [1.825, 3.676, 21.913], [8.378, 4.052, 17.977], [5.327, 3.673, 21.911], [3.573, 10.339, 22.398], [4.74, 9.707, 17.925], [8.824, 8.924, 21.913], [0.812, 2.057, 16.986], [0.075, 6.53, 23.922], [5.322, 0.952, 22.11], [7.074, 1.281, 23.92], [6.878, 9.976, 20.268], [4.025, 3.752, 17.126], [2.31, 4.914, 17.94], [8.823, 2.427, 23.495], [3.575, 3.722, 23.869], [1.814, 0.082, 17.907], [1.826, 7.675, 23.499], [1.824, 0.954, 22.109], [0.073, 1.282, 23.922], [3.576, 6.528, 23.92], [3.655, 4.207, 15.158], [2.135, 1.274, 15.558], [0.616, 3.729, 15.884], [0.074, 10.341, 22.398], [3.574, 5.09, 22.393], [6.619, 5.473, 18.508], [8.444, 5.709, 14.167], [5.134, 9.014, 19.772], [7.102, 2.316, 17.028], [3.549, 10.383, 20.258], [0.289, 2.641, 18.917], [1.766, 7.761, 17.985], [5.325, 7.676, 23.495], [1.824, 2.427, 23.497], [0.073, 8.972, 23.873], [1.799, 3.838, 19.661], [3.419, 5.07, 20.174], [3.287, 7.959, 19.962], [8.824, 0.951, 22.107], [8.984, 3.51, 19.778], [5.322, 8.924, 21.91], [8.716, 10.384, 19.678], [7.465, 4.921, 20.22], [5.325, 6.202, 22.105], [7.964, 8.762, 14.771], [7.072, 8.973, 23.87], [4.755, 5.72, 17.221], [7.074, 3.724, 23.871], [0.174, 6.456, 16.087], [0.071, 3.723, 23.868], [0.074, 5.091, 22.395], [8.825, 7.676, 23.498], [8.825, 6.203, 22.107], [5.535, 7.077, 19.204], [3.638, 0.549, 16.996], [3.337, 2.339, 13.759], [9.13, 4.86, 16.14], [5.815, 3.61, 18.155], [2.132, 9.576, 14.282], [9.423, 1.592, 16.621], [2.814, 2.448, 18.09], [7.461, 6.243, 16.878], [4.924, 2.025, 16.461], [6.116, 5.32, 13.022], [1.715, 5.291, 14.777], [9.035, 9.987, 16.233], [4.119, 10.189, 15.121], [2.822, 8.323, 12.464], [2.006, 0.829, 12.713], [9.334, 7.943, 13.39], [8.273, 3.896, 12.112], [6.061, 5.777, 15.32], [4.678, 6.989, 12.492], [2.446, 7.375, 15.391], [7.19, 3.666, 15.636]]}, "structure_after_r2SCAN": {"cell_angstrom": [10.5, 10.5, 29.0], "elements": "O O O O O O Si O Si Si Si O O O O O Si Si Si O O O O O O Si Si Si O O O Si O O O O Si O O O O Si O O O O Si Si O O Si Si O O Si O O O O O Si Si Si Si O O O Si O O O Si O O Hf O O Hf Hf Hf O O O Hf O O O O Hf O O O Hf O O Hf O O O O Hf O Hf O O Hf O O O O O O Hf Hf Hf O Hf Hf O O O Hf Hf O Hf O O O Hf O Hf O O O O O O O O Hf Hf O O Hf Dy Sm O Dy O O O O O Dy Dy O O O Sm O Sm Sm O O", "tags": "01000110010010111010110110011101111010000110111101110000110000011010101022221112112112212212212122211122122221112211111112221112121121212122221111111111111111111111", "positions_angstrom": [[2.609, 7.785, 8.114], [7.901, 1.781, 18.942], [5.663, 5.964, 8.33], [4.306, 8.141, 6.165], [8.296, 1.01, 6.002], [8.126, 9.134, 11.478], [0.366, 0.709, 12.208], [8.242, 5.737, 7.325], [5.286, 4.387, 8.264], [8.909, 2.657, 11.34], [10.488, 8.053, 6.279], [6.395, 3.799, 7.255], [4.706, 2.4, 12.082], [2.153, 3.563, 5.545], [5.515, 3.73, 9.732], [1.514, 9.9, 8.818], [2.106, 4.455, 11.252], [8.825, 5.439, 5.839], [1.286, 8.307, 8.848], [3.838, 4.085, 7.602], [4.332, 1.428, 9.562], [2.663, 6.029, 11.343], [0.274, 1.742, 5.835], [5.943, 7.824, 10.758], [0.644, 6.702, 12.856], [6.728, 1.001, 6.332], [0.624, 3.317, 6.079], [0.92, 7.683, 16.277], [8.025, 7.136, 9.401], [-0.039, 0.192, 10.699], [6.477, 1.127, 7.96], [5.461, 0.431, 9.005], [10.167, 2.2, 12.276], [7.893, 1.417, 11.476], [3.126, 3.597, 10.405], [6.797, 8.0, 7.349], [0.359, 3.346, 9.202], [1.538, 8.068, 5.761], [9.853, 0.628, 8.03], [2.889, 5.972, 6.09], [6.051, 10.086, 5.908], [1.628, 7.287, 11.731], [1.225, 1.98, 9.338], [4.785, 4.361, 5.185], [6.282, 10.393, 10.256], [0.816, 4.503, 10.262], [4.479, 2.73, 10.544], [0.479, 0.558, 9.213], [9.567, 6.902, 5.541], [9.362, 2.966, 9.789], [7.143, 10.505, 11.583], [7.518, 7.754, 10.788], [9.976, 4.324, 5.51], [4.895, 9.647, 8.23], [7.15, 6.618, 8.142], [6.222, 2.207, 5.348], [8.138, 6.671, 11.851], [0.978, 7.775, 10.344], [7.487, 4.775, 5.076], [0.604, 3.731, 7.634], [3.409, 4.463, 6.068], [5.507, 8.925, 6.911], [6.265, 3.812, 5.634], [7.591, 5.298, 12.605], [8.676, 9.386, 17.976], [0.049, 7.833, 7.931], [10.34, 10.036, 13.215], [2.859, 7.511, 6.53], [5.232, 7.782, 14.238], [9.984, 9.557, 5.93], [6.272, 10.365, 12.923], [9.77, 0.587, 6.423], [8.525, 3.858, 21.681], [1.532, 9.108, 21.688], [6.776, 10.522, 22.166], [3.276, 1.462, 23.695], [-0.179, 4.933, 19.987], [3.186, 6.593, 18.507], [1.61, 9.522, 19.4], [5.027, 2.609, 23.269], [0.232, 8.997, 15.573], [6.756, 0.504, 16.038], [3.281, 9.154, 23.646], [5.902, 9.661, 14.717], [2.0, 3.982, 12.787], [1.529, 6.387, 21.878], [6.778, 6.713, 23.69], [-0.112, 10.38, 20.066], [6.777, 5.272, 22.165], [1.528, 3.859, 21.684], [8.024, 4.084, 17.825], [5.03, 3.856, 21.682], [3.277, 10.521, 22.17], [4.445, 9.687, 17.666], [8.527, 9.106, 21.684], [0.626, 2.102, 16.845], [-0.221, 6.713, 23.693], [5.026, 1.135, 21.881], [6.778, 1.464, 23.691], [6.564, 10.112, 20.023], [3.766, 3.843, 17.021], [2.046, 5.027, 17.732], [8.526, 2.61, 23.266], [3.279, 3.904, 23.64], [1.502, 0.158, 17.705], [1.53, 7.858, 23.27], [1.528, 1.136, 21.88], [-0.223, 1.464, 23.693], [3.279, 6.711, 23.691], [3.596, 4.288, 15.02], [1.928, 1.263, 15.416], [0.618, 3.749, 15.699], [-0.222, 10.523, 22.169], [3.278, 5.272, 22.165], [6.346, 5.583, 18.318], [8.2, 5.684, 14.055], [4.85, 9.117, 19.565], [6.795, 2.378, 16.938], [3.25, 10.514, 19.995], [0.013, 2.784, 18.709], [1.392, 7.82, 17.842], [5.028, 7.859, 23.266], [1.528, 2.609, 23.268], [-0.223, 9.154, 23.644], [1.503, 3.979, 19.474], [3.127, 5.215, 19.963], [3.012, 8.071, 19.782], [8.527, 1.133, 21.878], [8.701, 3.608, 19.601], [5.026, 9.107, 21.682], [8.443, 10.429, 19.517], [7.199, 5.064, 20.023], [5.028, 6.384, 21.876], [7.751, 8.822, 14.813], [6.775, 9.155, 23.641], [4.505, 5.795, 17.096], [6.778, 3.906, 23.643], [-0.074, 6.479, 15.784], [-0.225, 3.906, 23.64], [-0.223, 5.274, 22.166], [8.528, 7.859, 23.27], [8.528, 6.386, 21.879], [5.27, 7.208, 19.015], [3.381, 0.627, 16.868], [3.297, 2.309, 13.728], [8.97, 4.673, 15.944], [5.523, 3.688, 18.035], [1.974, 9.63, 14.19], [9.21, 1.842, 16.381], [2.549, 2.518, 17.958], [7.242, 6.235, 16.691], [4.65, 2.101, 16.331], [5.984, 5.358, 12.718], [1.634, 5.333, 14.624], [8.852, 10.194, 16.086], [3.949, 10.345, 14.942], [2.619, 8.376, 12.386], [1.93, 0.862, 12.623], [9.284, 7.904, 13.596], [8.226, 3.99, 11.94], [5.802, 5.714, 15.103], [4.616, 7.148, 12.217], [2.25, 7.443, 15.34], [6.918, 3.607, 15.452]]}, "notes_on_the_results": {"known_limit": "Where our DFT code holds a lanthanide's 4f shell in the core, it uses pslibrary's PAW files with an added f projector. That projector was set by agreement with VASP, so a repeat in VASP isn't wholly independent. "}, "run_times": ["melt and quench of 2 cells with the learned potential PET-MAD, 64 runs (164 atoms): 3,714 to 6,602 s each on 4 vCPUs (AMD EPYC).", "r²SCAN relaxation in our DFT code, 128 runs (164 atoms): 125 to 1,239 s each on 16 vCPUs (AMD EPYC, Intel Xeon).", "HSE06 single point in our DFT code, 4 runs (164 atoms): 522 to 854 s each on 16 vCPUs (AMD EPYC, Intel Xeon)."]}